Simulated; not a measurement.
{"formula": "ZnP2O6", "space_group": "Cc", "property": "Bader charges", "method": {"name": "r²SCAN, with Bader's analysis of the density", "program": "our DFT code", "known_error": "In our tests on over 100 crystals, our DFT code's and VASP's mean charges of an element differed by 0.01 e in the median, and by about 0.3 e at most, in perchlorates, where our DFT code's match a calculation with all the electrons."}, "notes": ["Sites are numbered by element in the order of the structure's list, and are given only where an element's atoms differ by 0.05 e or more.", "A Bader charge is not an oxidation state: in a salt it's usually smaller, and in an alloy it also counts how the atoms share the space.", "Our own script averages the atoms' charges, and gives any maximum of the density on a bond between two like atoms of a non-metal or metalloid to those atoms.", "The remaining notes are on the crystal's structure and ground state.", "A real form can lie above another if it is made at high pressure or temperature. DFT can also misrank two forms, as r²SCAN puts rutile above anatase, and hcp Co above bcc.", "The gap in r²SCAN is typically 20 to 30% too narrow, by our tests."], "caution": "The crystal's structure or ground state is in some doubt; see the notes after the results.", "structure": {"cell": {"a": 7.658, "b": 7.628, "c": 16.346, "beta": 92.07}, "sites": [["Zn", "4a", 0, 0.0993, 0], ["Zn", "4a", 0.0896, 0.1937, 0.2155], ["P", "4a", 0.176, 0.2105, 0.7435], ["P", "4a", 0.1893, 0.4806, 0.3554], ["P", "4a", 0.4108, 0.0176, 0.9727], ["P", "4a", 0.4153, 0.2705, 0.108], ["O", "4a", 0.0016, 0.4328, 0.3895], ["O", "4a", 0.0361, 0.3027, 0.6817], ["O", "4a", 0.1177, 0.0316, 0.7657], ["O", "4a", 0.1542, 0.3242, 0.8235], ["O", "4a", 0.2195, 0.3607, 0.2857], ["O", "4a", 0.2204, 0.0371, 0.9563], ["O", "4a", 0.2331, 0.2084, 0.1201], ["O", "4a", 0.3212, 0.4926, 0.4238], ["O", "4a", 0.3515, 0.2314, 0.7088], ["O", "4a", 0.4501, 0.4618, 0.0974], ["O", "4a", 0.478, 0.1515, 0.506], ["O", "4a", 0.4881, 0.1711, 0.0307]], "relaxed_in": "r²SCAN", "starting_structure": "a measured one from the Crystallography Open Database"}, "values": {"mean_charges_e": {"Zn": 1.48, "P": 3.89, "O": -1.54}, "charges_of_unlike_sites_e": {"O1": -1.6, "O2": -1.6, "O3": -1.51, "O4": -1.61, "O5": -1.52, "O6": -1.51, "O7": -1.51, "O8": -1.53, "O9": -1.52, "O10": -1.51, "O11": -1.52, "O12": -1.6}, "mean_basin_volumes_Å3": {"Zn": 10.4, "P": 2.9, "O": 17.0}}, "ground_state": {"method": "r²SCAN", "program": "our DFT code", "energy_above_hull_meV_per_atom": 15, "magnetic_order": "none"}, "notes_on_the_results": {"notes": ["The remaining notes are on the crystal's structure and ground state.", "The crystal lies 15 meV per atom above another structure of this formula, a measured one (COD 1007095) in space group C2/c."]}, "run_times": {"this_property": ["Our DFT code, r²SCAN single point with Bader charges (36 atoms, 98 k-points): 42 s on 16 vCPUs (AMD EPYC)."]}}